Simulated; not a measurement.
{"formula": "C16H12F6N2O2Pd", "space_group": "P-1", "property": "relaxed structure and formation energy", "method": {"name": "r²SCAN+rVV10", "program": "dft", "known_error": "On molecular and organic crystals with hydrogen in our tests, none with a Hubbard U, it put 14 formation energies 0.1 eV per atom below their measured enthalpies, and made volumes 5% too small, on average. Its competing phases and elements may have used any of our builds. Put on one zero, their energies agreed within 0.13 meV per atom in nine of ten, but about one magnetic run in fifty ended in another state."}, "notes": ["The hull is built from a list of measured and predicted phases of these elements, in the same method. Most of those were relaxed by a learned potential and then loosely by DFT, which in a few left the potential's cell as it was.", "In our tests the cohesive energies of 22 transition metals missed by 0.4 eV per atom on average, and a compound carries its elements' errors in proportion.", "The formation energy leaves out zero-point energy, which matters with so much hydrogen.", "The cohesive energy is relative to free atoms, and not to free molecules.", "An organic compound can lie far above the hull and still keep, since its bonds change only over high barriers.", "The groups are judged by their atoms' distances, and leave out bonds to metals.", "A label such as N1 counts that element's sites, in the structure's order.", "The formation energy is relative to N₂ molecules, H₂ molecules, fcc Pd (ferromagnetic in r²SCAN+rVV10, unlike the real metal; the moments lower that metal by about 10 meV per Pd atom), graphite, O₂ molecules and F₂ molecules.", "Our list of phases has no other structure of this formula, so none was compared.", "In a crystal of molecules, the gap in r²SCAN+rVV10 was typically 35 to 45% narrower than by G₀W₀ in our tests."], "values": {"formation_energy_eV_per_atom": -0.482, "energy_above_hull_meV_per_atom": 287, "cohesive_energy_eV_per_atom": 5.01, "band_gap_eV": 2.62, "gap_is_direct": true, "least_direct_gap_eV": 2.62, "density_g_per_cm3": 2.03, "volume_Å3_per_atom": 10.17, "magnetic_order": "none", "covalent_groups_of_non_metals_per_formula_unit": {"C11H5F6N2": 1, "C5H7O2": 1}, "dimensions_of_bonding": 0, "is_polar": false, "nearest_neighbours_Å": {"H–C": 1.08, "C–O": 1.28, "N–C": 1.34, "C–F": 1.35, "C–C": 1.38, "Pd–O": 1.98}, "neighbours": {"N1 and N2": "2 C at 1.34 to 1.37 Å (107 to 121° apart) and 1 Pd at 2.00 to 2.01 Å", "H1, H2, H3, H4, H5, H6, H7, H8, H9, H10, H11 and H12": "1 C at 1.08 to 1.09 Å", "Pd": "2 O at 1.98 Å and 2 N at 2.00 and 2.01 Å [PdO₂N₂ square, angles 81 to 95°]", "C1, C2, C3, C9 and C14": "1 H at 1.08 Å and 2 C at 1.38 to 1.40 Å (C–C–C 106 to 126°)", "C4 and C13": "3 F at 1.35 to 1.36 Å and 1 C at 1.47 to 1.48 Å", "C5, C8 and C10": "1 N at 1.36 to 1.37 Å and 2 C at 1.39 to 1.48 Å", "C6": "1 H at 1.08 Å, 1 N at 1.34 Å and 1 C at 1.38 Å (N–C–C 122°)", "C7": "3 C (1 at 1.40, 1 at 1.41 and 1 at 1.47 Å)", "C11 and C16": "3 H at 1.09 Å and 1 C at 1.50 Å", "C12 and C15": "1 O at 1.28 Å and 2 C at 1.40 to 1.50 Å", "O1 and O2": "1 C at 1.28 Å and 1 Pd at 1.98 Å (C–O–Pd 124°)", "F1, F2, F3, F4, F5 and F6": "1 C at 1.35 to 1.36 Å"}, "shortest_distances_of_other_pairs_Å": {"Pd–Pd": 3.44}, "lowest_mixture_of_other_formulas": [{"formula": "C", "share_of_atoms": 0.385}, {"formula": "NH4(HF)3F", "space_group": "R3c", "share_of_atoms": 0.308, "formation_energy_eV_per_atom": -1.365, "structure_is_from": "the Materials Project"}, {"formula": "NH4HF2", "space_group": "Pmna", "share_of_atoms": 0.205, "formation_energy_eV_per_atom": -1.183, "structure_is_from": "the Materials Project"}, {"formula": "CO2", "space_group": "Pa-3", "share_of_atoms": 0.077, "formation_energy_eV_per_atom": -1.384, "structure_is_from": "the Materials Project"}, {"formula": "Pd", "share_of_atoms": 0.026}], "energy_above_that_mixture_meV_per_atom": 287}, "structure": {"cell": {"a": 6.883, "b": 10.903, "c": 11.77, "alpha": 65.88, "beta": 81.79, "gamma": 81.04}, "sites": [["N", "2i", 0.2068, 0.1729, 0.4154], ["N", "2i", 0.2496, 0.009, 0.3012], ["H", "2i", 0.1152, 0.5595, 0.2624], ["H", "2i", 0.13, 0.4246, 0.1362], ["H", "2i", 0.1449, 0.9189, 0.8892], ["H", "2i", 0.1618, 0.4404, 0.4914], ["H", "2i", 0.2159, 0.1875, 0.5828], ["H", "2i", 0.2324, 0.5016, 0.6832], ["H", "2i", 0.2643, 0.005, 0.0218], ["H", "2i", 0.3312, 0.7812, 0.9463], ["H", "2i", 0.3627, 0.6409, 0.8394], ["H", "2i", 0.3955, 0.9472, 0.852], ["H", "2i", 0.4594, 0.4841, 0.7435], ["H", "2i", 0.4473, 0.5377, 0.5794], ["Pd", "2i", 0.2535, 0.9707, 0.4834], ["C", "2i", 0.1405, 0.4503, 0.306], ["C", "2i", 0.1495, 0.3752, 0.2346], ["C", "2i", 0.1652, 0.3848, 0.433], ["C", "2i", 0.1777, 0.2847, 0.9914], ["C", "2i", 0.1858, 0.2348, 0.2907], ["C", "2i", 0.1969, 0.2453, 0.4846], ["C", "2i", 0.2095, 0.1595, 0.1036], ["C", "2i", 0.2099, 0.1434, 0.2284], ["C", "2i", 0.2505, 0.0304, 0.1021], ["C", "2i", 0.274, 0.941, 0.2252], ["C", "2i", 0.2917, 0.8745, 0.8678], ["C", "2i", 0.2918, 0.853, 0.7502], ["C", "2i", 0.3284, 0.7932, 0.2669], ["C", "2i", 0.332, 0.7231, 0.7512], ["C", "2i", 0.3331, 0.6895, 0.6483], ["C", "2i", 0.3726, 0.5443, 0.665], ["O", "2i", 0.2537, 0.962, 0.655], ["O", "2i", 0.2999, 0.7719, 0.5374], ["F", "2i", -0.0014, 0.3561, 0.9981], ["F", "2i", 0.1897, 0.7183, 0.3473], ["F", "2i", 0.1872, 0.2593, 0.888], ["F", "2i", 0.3538, 0.7586, 0.1671], ["F", "2i", 0.3123, 0.3727, 0.9691], ["F", "2i", 0.4987, 0.7501, 0.3223]], "relaxed_in": "r²SCAN+rVV10", "before_relaxation": {"source": "a measured one from the Crystallography Open Database", "space_group": "P-1", "cell": {"a": 7.113, "b": 11.095, "c": 11.992, "alpha": 67.33, "beta": 87.26, "gamma": 81.88}, "sites": [["N", "2i", 0.211, 0.1733, 0.4033], ["N", "2i", 0.2492, 0.0123, 0.2924], ["H", "2i", 0.131, 0.5345, 0.2636], ["H", "2i", 0.1531, 0.412, 0.1441], ["H", "2i", 0.1573, 0.9417, 0.852], ["H", "2i", 0.1585, 0.429, 0.4701], ["H", "2i", 0.2081, 0.2027, 0.5551], ["H", "2i", 0.2337, 0.5333, 0.6442], ["H", "2i", 0.2541, 0.0096, 0.0313], ["H", "2i", 0.2962, 0.8113, 0.9135], ["H", "2i", 0.3318, 0.673, 0.8095], ["H", "2i", 0.3774, 0.9443, 0.8433], ["H", "2i", 0.4024, 0.5102, 0.7327], ["H", "2i", 0.4402, 0.5496, 0.5941], ["Pd", "2i", 0.2549, 0.9766, 0.4696], ["C", "2i", 0.1513, 0.4429, 0.2989], ["C", "2i", 0.1651, 0.3701, 0.2277], ["C", "2i", 0.1675, 0.3806, 0.4213], ["C", "2i", 0.1885, 0.2786, 0.9892], ["C", "2i", 0.197, 0.2341, 0.2814], ["C", "2i", 0.1973, 0.2453, 0.4716], ["C", "2i", 0.2167, 0.1574, 0.0998], ["C", "2i", 0.2177, 0.1433, 0.2202], ["C", "2i", 0.2475, 0.0312, 0.0991], ["C", "2i", 0.2663, 0.9444, 0.2175], ["C", "2i", 0.2776, 0.8936, 0.8452], ["C", "2i", 0.2808, 0.8678, 0.7306], ["C", "2i", 0.3029, 0.7987, 0.2605], ["C", "2i", 0.3125, 0.7406, 0.7337], ["C", "2i", 0.3184, 0.7034, 0.6351], ["C", "2i", 0.3516, 0.5615, 0.6531], ["O", "2i", 0.2565, 0.9725, 0.6352], ["O", "2i", 0.2977, 0.7826, 0.5252], ["F", "2i", 0.0197, 0.3518, 0.9861], ["F", "2i", 0.1656, 0.7375, 0.3301], ["F", "2i", 0.192, 0.2513, 0.8896], ["F", "2i", 0.3156, 0.763, 0.1648], ["F", "2i", 0.3182, 0.358, 0.9747], ["F", "2i", 0.4648, 0.7468, 0.3216]]}}, "measured": ["Measured at 298 K: a = 7.113 Å, b = 11.095 Å, c = 11.992 Å, α = 67.33°, β = 87.26° and γ = 81.88° (Pucci et al., Chemical communications (Cambridge, England), 2009; COD 7104237). The relaxed volume is 8.2% smaller. In the measured cell, the relaxed fractional coordinates put every atom but H within 0.29 Å of its measured place, and every H within 0.47 Å. A measured place of H is often rough, above all where it was found with X-rays, which hardly see H and put it too near the atom that it is bonded to."], "notes_on_the_results": {"notes": ["DFT reaches this structure both by itself and after a learned potential has taken the relaxation's first steps. No distortion of lower symmetry was looked for, except any that an order of spins or orbitals brings, so the crystal may be unstable against one.", "Its volume ends 8% smaller than in the measured structure from which it began. The calculation leaves out thermal and zero-point expansion.", "The strongest bonds, judged by their lengths, form separate PdC₁₆O₂N₂H₁₂F₆ groups, and the shortest contact between those is H–H at 2.32 Å. Between atoms other than H it is F–F at 3.07 Å.", "No moments survive from a start with parallel spins.", "The band gap is direct, at the zone-boundary point k = (0, 0.5, 0.5). The valence bands are as high at the zone-boundary point k = (0, 0, 0.5), to within 0.01 eV. The conduction bands are as low at the zone-boundary point k = (0, 0.5, 0), to within 0.01 eV. Here k is in the reciprocal axes of the conventional cell."]}, "run_times": {"relaxation_and_ground_state": ["The learned potential PET-MAD, first guess at the structure, which DFT may not use (78 atoms): 72 s on 4 vCPUs (AMD EPYC).", "r²SCAN+rVV10 single point, 2 runs (78 atoms, 12 k-points, spin-polarised): 25 to 29 s each on 16 vCPUs (Intel Xeon).", "r²SCAN+rVV10 relaxation, 5 runs (78 atoms): from 20 s (12 k-points, 2 steps) to 57 s (12 k-points, 19 steps) on 16 vCPUs (Intel Xeon), summing to 3.4 min.", "r²SCAN+rVV10 single point with band energies, 2 runs (78 atoms, 12 k-points): 47 s (bands at 52 k-points) and 60 s (bands at 84 k-points) on 16 vCPUs (Intel Xeon).", "Together these used 1.7 vCPU-hours."]}}